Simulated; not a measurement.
{"formula": "V3Mn2Al", "space_group": "P4mm", "property": "magnetocrystalline anisotropy and orbital moments", "method": {"name": "r²SCAN with spin–orbit coupling, in the projected form, by second variation, summed by tetrahedra", "program": "dft", "known_error": "On 20 ferromagnetic metals in our tests, given their measured structures and orders, it had the measured easy direction for 16 and the anisotropy constant within a factor of two for 10, but another order can reverse its sign. r²SCAN has no unique form for spins that can tilt. On 60 random magnets with small cells, in the DFT code but with smearing, older PAW data and coarser k-meshes, the spin–orbit part in its multicollinear form, which we trust less, differed from the projected form's by a median of 21%, and had the other sign for 6. In the projected form, second variation came within 10% of self-consistent runs for 56 of the 58 of those that had both."}, "notes": ["The anisotropy is for 0 K, and includes the dipolar energy. We haven't tested the orbital moments against measurements.", "The remaining notes are on the crystal's structure and ground state.", "r²SCAN can give a metal moments that are too large, or that the real one lacks, and can choose the wrong order.", "r²SCAN's large moments on V made several metals' volumes over 5% too large in our tests."], "caution": "Some of these results are doubtful; see the notes after them.", "structure": {"cell": {"a": 3.009, "c": 8.941}, "sites": [["V", "1a", 0, 0, 0], ["V", "1a", 0, 0, 0.3219], ["V", "1b", 0.5, 0.5, 0.4929], ["Mn", "1a", 0, 0, 0.6462], ["Mn", "1b", 0.5, 0.5, 0.1555], ["Al", "1b", 0.5, 0.5, 0.8186]], "relaxed_in": "r²SCAN", "starting_structure": "a calculated one from the Open Quantum Materials Database"}, "values": {"anisotropy_constant_MJ_per_m3": -0.016, "anisotropy_energy_meV_per_magnetic_atom": -0.0016, "easy_plane_at_right_angles_to": "c", "direction_is_clear_of_the_k_point_error": false, "spin_magnetisation_T": 0.38, "orbital_moments_μB": {"spins along c": {"V1": -0.023, "V2": -0.025, "V3": -0.022, "Mn1": 0.014, "Mn2": 0.008}, "spins along a": {"V1": -0.028, "V2": -0.024, "V3": -0.019, "Mn1": 0.012, "Mn2": 0.01}}}, "ground_state": {"method": "r²SCAN", "program": "dft", "energy_above_hull_meV_per_atom": 82, "magnetic_order": "ferrimagnetic"}, "notes_on_the_results": {"notes": ["In the calculated order, spins are opposed in all of the Mn1–V3 pairs at 2.53 Å and in all of the Mn2–V1 pairs at 2.54 Å. An element's sites are numbered as they come in the structure. The real crystal's pattern can be another.", "Spin–orbit coupling is added to the collinear state by second variation. In r²SCAN the spin moments within atomic spheres are V1 1.85, V2 1.50, V3 −1.43, Mn1 2.82, Mn2 −2.50, Al −0.07 μB. The magnetic atoms are taken to be those of V1, V2, V3, Mn1 and Mn2.", "The spins come out lying in the plane at right angles to c. Along c they cost 0.0016 meV per magnetic atom more, so K = −0.0160 MJ/m³, to within about 0.0304 from the k-points and how they are summed. K is too near its error, so which direction is easier isn't settled.", "In meV per magnetic atom, the energy along a less that along c is made of +0.0036 from spin–orbit coupling in second variation with smearing, +0.0017 from removing the smearing and −0.0069 from the dipolar fields between the atoms (without a sample's shape). Half the change in each element's spin–orbit energy is V −0.0001, Mn +0.0035, Al +0.0000. That splits what two elements cause together equally between them, and would add up to the first part if second order were exact.", "Orbital moments are means over a site's atoms, projected on orthogonalised (Löwdin) atomic orbitals, in second variation, and positive where parallel to the atom's spin.", "The anisotropy field 2|K|/M would be 0.107 T, but no field, magnetic hardness or energy product is given as a value, since K's sign isn't settled.", "The dipolar part is summed over the spin density of the run without spin–orbit coupling. It leaves out each atom's field on itself, taking an atom to be all the points that lie nearest to it. With touching spheres as the atoms, it would be −0.0066 meV per magnetic atom, in place of −0.0069.", "In its projected form, r²SCAN sees the spin density only along the direction that is being tested, so a tilt of the spins away from that direction has no exchange field.", "The finest k-mesh has 3,456 points. The directions' energies are summed on it by tetrahedra, which have no smearing but converge more slowly with the k-mesh. The density, the spin and orbital moments and the elements' shares have a Gaussian smearing of 0.1 eV. The PAW data and the cutoff, of 528 eV, are the defaults of the DFT code."]}, "run_times": {"this_property": ["r²SCAN single point (6 atoms, 432 k-points, spin-polarised): 17 s on 4 vCPUs (Intel Xeon).", "NumPy and SciPy, dipolar sum over the spin density: 2 s on 4 vCPUs (Intel Xeon).", "r²SCAN single point with force-theorem magnetic anisotropy, continued from the converged state (6 atoms, 432 k-points, 3,456-point k-mesh for the non-self-consistent bands, spin-polarised): 1.8 min on 4 vCPUs (Intel Xeon).", "Together these used 8.6 vCPU-minutes."]}}